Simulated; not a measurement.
{"formula": "La3BO3N2", "space_group": "Pnma", "property": "point defect", "of": {"defect": "interstitial H"}, "method": {"name": "r²SCAN supercell at one k-point, searched from several starting structures in PBEsol, corrected for its size, and set against HSE06's band edges", "program": "VASP 6.6.1, with our DFT code for the band edges and the permittivity, and pydefect 0.10.1 for the correction", "known_error": "Hydrogen's levels were 0.07 eV from measured ones on average in eight semiconductors; formation energies were 0.5 eV off for Schottky and Frenkel pairs, nearly all in halides, and a like calculation of neutral oxygen vacancies was 0.8 eV off."}, "notes": ["Charges from +1 to −1 were calculated, in a supercell of 108 atoms whose images lie 11.0 Å apart. There, at one mean-value k-point, away from Γ, VASP relaxed eleven defect structures with PBEsol, and then, with r²SCAN, the best at each charge that the defect held. A relaxation stops, often at its first step in the second functional, once it is predicted to gain under 4 meV more in the first or 8 meV in the second, and that gain is counted. One that runs out of steps may have up to 50 meV left. The size correction (after Kumagai and Oba) uses a static permittivity of 23 to 28 by axis.", "Only its likeliest places were calculated, so a lower one may have been missed. Only the nearest neighbours are listed, so longer bonds may be left out.", "The remaining notes are on the crystal's structure and ground state.", "The gap in r²SCAN is typically 20 to 30% too narrow, by our tests."], "caution": "Some of these results are doubtful; see the notes after them.", "values": {"host_band_gap_eV": 2.15, "stable_charges": [1, -1], "transition_levels": [{"charges": "+1/-1", "above_valence_band_eV": 1.98, "below_conduction_band_eV": 0.17}], "formation_energy_with_fermi_level_at_valence_band_top_eV": {"+1": -0.95, "-1": 3.01}, "formation_energy_with_fermi_level_in_mid_gap_eV": 0.13, "growth_for_these_energies": {"favours_the_defect": "most", "chemical_potentials_from_elements_at_0_K_eV": {"H": -0.71}, "in_equilibrium_with": ["H₂ gas at 1000 K and 1 bar"]}}, "structure": {"cell": {"a": 12.721, "b": 3.706, "c": 11.029}, "sites": [["La", "4c", 0.1146, 0.25, 0.1101], ["La", "4c", 0.1275, 0.25, 0.7253], ["La", "4c", 0.3844, 0.25, 0.9172], ["B", "4c", 0.2902, 0.25, 0.4181], ["O", "4c", 0.4032, 0.25, 0.4211], ["O", "4c", 0.4464, 0.25, 0.7102], ["O", "4c", 0.4668, 0.25, 0.1102], ["N", "4c", 0.2329, 0.25, 0.5319], ["N", "4c", 0.2384, 0.25, 0.3002]], "relaxed_in": "r²SCAN", "starting_structure": "a calculated one from the Materials Project"}, "ground_state": {"method": "r²SCAN", "program": "our DFT code", "energy_above_hull_meV_per_atom": 7, "magnetic_order": "none"}, "notes_on_the_results": {"notes": ["Aligned by the mean electrostatic potential, HSE06's valence-band top lies 0.52 eV below r²SCAN's, and its conduction-band bottom 0.13 eV above r²SCAN's, whose gap is 1.50 eV with the supercell's settings. Unless it is said below, a deep level stays put while those edges move, so its depth changes by that edge's shift.", "The level (+1/−1) takes more than one electron at once (negative U), and there the charge 0 lies 0.16 eV higher by a hydrogen-like estimate.", "At a charge of +1, it has 1 N at 1.02 Å. At a charge of −1, it has 2 B at 1.90 Å and 3 La at 2.25 to 2.30 Å.", "Much of the conduction-band bottom lies on La, whose 4f levels r²SCAN misplaces, so the defect's levels are less sure than usual.", "H₂ is taken as no richer than at 1000 K and 1 bar, and all else is at 0 K. Steam and hydrogen's other gaseous compounds are counted only as solids at 0 K, so in a crystal that hydrogen reduces easily the true formation energy is higher. With the Fermi level less than 0.95 eV above the valence-band top its energy is below zero, so it would form until it had pushed the Fermi level back."]}, "run_times": {"this_property": ["Our DFT code, r²SCAN single point (36 atoms, 20 k-points): 28 s on 4 vCPUs (AMD EPYC).", "Our DFT code, HSE06 single point (36 atoms, 32 k-points): 4.6 min on 32 vCPUs (AMD EPYC).", "Our DFT code, r²SCAN single point with band energies (36 atoms, 48 k-points, bands at 4 k-points): 15 s on 16 vCPUs (AMD EPYC).", "Our DFT code, r²SCAN DFPT Γ-point phonons, permittivity and Born charges with their ground state (36 atoms, 60 k-points, further k-points of its own for the field's response): 5.7 min on 16 vCPUs (AMD EPYC).", "pydefect, finite-size charge corrections, 11 runs: 2 to 3 s each on 4 vCPUs (AMD EPYC), summing to 30 s.", "Its runs, timed or not, include those on the perfect crystal, and any on an element, but not those behind its hull of competing phases."]}}